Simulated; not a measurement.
{"formula": "Li2Sb", "space_group": "P-62c", "property": "Seebeck coefficient against doping and temperature", "of": {"carriers": "holes"}, "method": {"name": "Boltzmann equation at a constant relaxation time, on HSE06's bands with spin–orbit coupling, as our own script fitted them to its levels and r²SCAN's", "program": "The DFT code and BoltzTraP2 26.3.1", "known_error": "In our tests on five undoped semimetals at 300 K, it had the wrong sign in two, and missed the measured coefficients by 8 to 79 μV/K, while it gave another, Fe₂VAl, a false gap of about 1 eV. In later tests with the DFT code on ScAs and WSi₂, whose bands overlap by over 1 eV, it had the right signs, and missed their small coefficients by up to 7 μV/K. Our only test on a doped crystal whose bands overlap by over 0.1 eV in r²SCAN was Cu₃SbSe₄, which is really a semiconductor, and there it missed measured coefficients by up to 370 μV/K."}, "notes": ["Each mass is that of one parabolic band with as many holes and the same conductivity or Seebeck coefficient. Those are of the holes alone, and count the undoped crystal's own among them.", "While one sign of carrier conducts, the coefficient depends on how the relaxation time changes with energy, and not on its length. The second set of values has scattering in proportion to the density of states, which in doped crystals missed measurements by more, nearly always falling short, and sometimes had the wrong sign. Among undoped semimetals it had the measured sign in CoSi, NbP, NbAs, TaAs and ScAs, but on r²SCAN's bands not in Fe₂VAl.", "Doping only moves the Fermi level in the static crystal's bands, which is crude at 10²¹ per cm³. Phonon drag and polarons are left out, and whether the crystal can be so doped or so heated isn't calculated."], "caution": "Some of these results are doubtful; see the notes after them.", "values": {"net_doping_per_cm3": [1e+18, 1e+19, 1e+20, 1e+21], "seebeck_coefficient_microvolt_per_K": {"300 K": [2, 2, 3, null], "600 K": [9, 8, 8, 0], "900 K": [10, 10, 9, 0]}, "seebeck_coefficient_with_scattering_by_density_of_states_microvolt_per_K": {"300 K": [-39, -38, -26, 24], "600 K": [-85, -85, -76, 5], "900 K": [-94, -93, -91, -37]}, "seebeck_coefficient_by_axis_microvolt_per_K": {"a": {"300 K": [null, null, null, null], "600 K": [null, null, null, null], "900 K": [null, null, null, null]}, "c": {"300 K": [2, 2, 3, null], "600 K": [8, 8, 7, -1], "900 K": [9, 8, 8, -3]}}, "conductivity_over_relaxation_time_1e18_per_ohm_m_s": {"300 K": [250, 250, 250, 260], "600 K": [250, 250, 250, 260], "900 K": [240, 240, 240, 250]}, "conductivity_over_relaxation_time_by_axis_1e18_per_ohm_m_s": {"a": {"300 K": [null, null, null, null], "600 K": [null, null, null, null], "900 K": [null, null, null, null]}, "c": {"300 K": [730, 730, 730, 770], "600 K": [720, 720, 730, 750], "900 K": [710, 710, 710, 730]}}, "undoped_seebeck_coefficient_microvolt_per_K": {"300 K": 2, "600 K": 9, "900 K": 10}, "undoped_seebeck_coefficient_with_scattering_by_density_of_states_microvolt_per_K": {"300 K": -39, "600 K": -85, "900 K": -94}, "undoped_seebeck_coefficient_by_axis_microvolt_per_K": {"a": {"300 K": null, "600 K": null, "900 K": null}, "c": {"300 K": 2, "600 K": 8, "900 K": 9}}, "undoped_conductivity_over_relaxation_time_1e18_per_ohm_m_s": {"300 K": 250, "600 K": 250, "900 K": 240}, "undoped_conductivity_over_relaxation_time_by_axis_1e18_per_ohm_m_s": {"a": {"300 K": null, "600 K": null, "900 K": null}, "c": {"300 K": 730, "600 K": 720, "900 K": 710}}, "undoped_carriers_of_each_sign_per_cm3": {"300 K": 8.1e+20, "600 K": 8.2e+20, "900 K": 8.3e+20}, "fermi_level_below_the_valence_band_top_eV": {"300 K": [0.18, 0.19, 0.19, 0.29], "600 K": [0.18, 0.18, 0.19, 0.3], "900 K": [0.16, 0.16, 0.18, 0.3]}, "conductivity_mass_in_electron_masses": {"300 K": [1.0, 1.0, 1.1, 1.3], "600 K": [1.1, 1.1, 1.1, 1.3], "900 K": [1.2, 1.2, 1.2, 1.3]}, "seebeck_mass_in_electron_masses": {"300 K": [1.6, 1.6, 1.6, null], "600 K": [1.4, 1.4, 1.4, 1.1], "900 K": [1.3, 1.3, 1.3, 1.1]}, "highest_power_factor_over_relaxation_time_1e10_W_per_m_K2_s": {"300 K": null, "600 K": null, "900 K": 2.3}, "doping_at_that_power_factor_per_cm3": {"300 K": null, "600 K": null, "900 K": 1e+17}, "seebeck_coefficient_at_that_power_factor_microvolt_per_K": {"300 K": null, "600 K": null, "900 K": 10}, "overlap_of_these_bands_eV": 1.0}, "structure": {"cell": {"a": 7.941, "c": 6.521}, "sites": [["Li", "6g", 0.2915, 0, 0], ["Li", "6h", 0.0091, 0.6357, 0.25], ["Sb", "2b", 0, 0, 0.25], ["Sb", "4f", "1/3", "2/3", 0.5223]], "relaxed_in": "r²SCAN", "starting_structure": "a measured one from the Crystallography Open Database"}, "ground_state": {"method": "r²SCAN", "program": "dft", "energy_above_hull_meV_per_atom": 0, "magnetic_order": "none"}, "notes_on_the_results": {"notes": ["The bands are r²SCAN's, corrected by a fit to HSE06's own levels at 48 k-points. Near the edges the fit misses a point that is left out of it by about 10 meV, on average.", "The bands have an overlap of 1.00 eV, against an overlap of 0.83 eV in r²SCAN with spin–orbit coupling. A narrow gap or an overlap can change much with the method, and these results with it.", "Within 0.3 eV of their top, the valence bands have maxima at K (2 valleys) and at a point near k = (0, 0, 0.2) (2 valleys, 0.14 eV lower). Here k is in the reciprocal axes of the conventional cell. Valleys with a barrier of under 15 meV between them count as one. Where two bands cross, the interpolation can make the crossing look like a valley.", "The sums count the calculated bands' states within 1.2 eV of the band edges, with BoltzTraP2's limit on the Fermi function's argument (fd._FD_XMAX) set to 60. For the second set, our script finds the mean squared velocity at each energy in bins of 0.005 meV, on up to eight randomly shifted k-meshes.", "BoltzTraP2 interpolated the bands from 596 k-points that symmetry leaves distinct, and misses further points in and around the overlap by about 8 meV. As a check, the sums were repeated with those further points in the interpolation, and on a coarser mesh of the interpolated bands, each time with other random shifts. That changes the given tables of Seebeck coefficients and conductivities by 10% or less, with a coefficient's size taken as at least 86 μV/K and at most 500. Any that it changes by over 10%, or doesn't give, is null, as is an axis's coefficient wherever its conductivity is. So is any mass or power factor that rests on one, or itself changes by over 10%, or whose best doping isn't settled. The values along an axis are null wherever it conducts under 2% as well as the best, since the fit's errors of a few meV can exceed the bands' own dispersion along it.", "If the real crystal has a gap, even HSE06 may leave it too narrow or closed, since the structure was relaxed without one, which can move the bonds that set it.", "The undoped crystal's own electrons and holes change the coefficient by 10 μV/K or more up to 10²¹ per cm³ at 300 K, up to 10²¹ at 600 K and up to 10²¹ at 900 K, and the second set's often at heavier doping and lower temperature too. Those values, of which some even have their sign reversed, hang on the overlap, and on giving electrons and holes the same relaxation time.", "The undoped values hang on the overlap, and the coefficient above all on the assumption that electrons and holes have the same relaxation time. At 300, 600 and 900 K the two sets disagree even in its sign, so the bands alone don't settle it.", "The values without an axis are for grains of all orientations side by side. It can conduct under 5% as well in the plane of a and b as it does at best, so the coefficient there is of little use, and a few carriers of the other sign can set it.", "The highest power factor is sought among the dopings of 10¹⁷ to 10²¹ per cm³ that give the coefficient the carriers' own sign, and leave the Fermi level within 0.5 eV of the overlap. At 900 K it is still rising at one of those limits. At 900 K its coefficient is under 100 μV/K in size, so the carriers' own conduction of heat would leave a poor thermoelectric."]}, "run_times": {"this_property": ["r²SCAN+SOC single point with band energies, 9 runs (18 atoms, 189 k-points): from 34 s (bands at 20 k-points) to 90 s (bands at 121 k-points) on 16 vCPUs, summing to 8.5 min.", "Gaussian-process model of a hybrid's correction to the bands, 4 runs: 1 to 3 s each on 4 vCPUs (AMD EPYC), summing to 7 s.", "HSE06+SOC single point with band energies, 6 runs (18 atoms, 3×3×3 k-mesh, light settings): from 2.8 min (bands at 6 k-points) to 4.6 min (bands at 9 k-points) on 32 vCPUs (Intel Xeon), summing to 24 min.", "BoltzTraP2, band interpolation and Boltzmann transport, 3 runs (18 atoms, 24 bands): from 66 s to 1.8 min (both of those: 596 irreducible k-points) on 4 vCPUs (AMD EPYC), summing to 4.0 min.", "BoltzTraP2, band interpolation and search for valleys (18 atoms, 24 bands, 596 irreducible k-points): 9 s on 4 vCPUs (AMD EPYC).", "Together these used 15 vCPU-hours."]}}